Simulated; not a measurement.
{"formula": "La5Si2Sb2", "space_group": "Cmce", "property": "electric field gradients and quadrupole couplings", "method": {"name": "r²SCAN+rVV10", "program": "dft", "known_error": "In our tests on 74 crystals, none a known magnet or with a U, 83 quadrupole couplings lay typically 10% from the measured ones, but small ones can be far off, and in four salts with nearly degenerate d orbitals Fe's Mössbauer splittings were mostly 1.6 to 3 times too large."}, "notes": ["The gradients are for atoms at rest. Vzz is the tensor's principal value of largest size. A coupling is the size of eQVzz/h, for the isotope's tabulated quadrupole moment Q (Stone, IAEA, INDC(NDS)-0833, 2021). A site's number counts its element's sites in the structure's order.", "Spin–orbit coupling is left out, which can move the gradients at and beside Sb. In our tests it moved some heavy elements' by next to nothing, and Bi's in Bi₂Se₃ by over half.", "The gradients are those of the magnetic state, whose order, uneven filling of the orbitals or slight distortion can give a site a gradient or an asymmetry that the structure's symmetry forbids. Where it makes a site's atoms differ, the largest is given. An NQR line leaves out the hyperfine field of that order, which would split it.", "The remaining notes are on the crystal's structure and ground state.", "r²SCAN+rVV10 can give a metal moments that are too large, or that the real one lacks, and can choose the wrong order."], "caution": "Some of these results are doubtful; see the notes after them.", "structure": {"cell": {"a": 15.954, "b": 8.245, "c": 8.272}, "sites": [["La", "4a", 0, 0, 0], ["La", "16g", 0.1311, 0.1769, 0.3247], ["Si", "8f", 0, 0.1086, 0.6081], ["Sb", "8d", 0.2078, 0, 0]], "relaxed_in": "r²SCAN+rVV10", "starting_structure": "a calculated one from the Alexandria database"}, "values": {"sites": {"La1": {"Vzz_1e21_V_per_m2": 0.79, "asymmetry": 0.45, "isotope": "139La", "quadrupole_coupling_size_MHz": 3.93, "highest_NQR_line_MHz": 0.824}, "La2": {"Vzz_1e21_V_per_m2": 4.79, "asymmetry": 0.48, "isotope": "139La", "quadrupole_coupling_size_MHz": 23.9, "highest_NQR_line_MHz": 4.99}, "Si": {"Vzz_1e21_V_per_m2": 3.23, "asymmetry": 0.08}, "Sb": {"Vzz_1e21_V_per_m2": 4.6, "asymmetry": 0.33, "Vzz_axis": "at 32° to its shortest bond (to La)", "isotope": "121Sb", "quadrupole_coupling_size_MHz": 60.4, "highest_NQR_line_MHz": 17.7}}}, "ground_state": {"method": "r²SCAN+rVV10", "program": "dft", "energy_above_hull_meV_per_atom": 7, "magnetic_order": "ferromagnetic"}, "notes_on_the_results": {"notes": ["By Löwdin's projections, Sb's p orbital along the axis of Vzz holds 1.27 electrons, and the two across it 1.28 each on average. These counts move charge from anions to cations, so they compare only between sites with like neighbours, and to about 0.03 electron. In our tests an imbalance of under 0.2 electron followed the gradient poorly.", "At La1, La2 and Si, a coarser mesh of k-points may change the gradient by up to a quarter, or by 0.04 × 10²¹ V/m² where it is small."]}, "run_times": {"this_property": ["r²SCAN+rVV10 single point with electric field gradients, 2 runs (18 atoms, spin-polarised): 1.7 min (180 k-points) and 2.7 min (360 k-points) on 16 vCPUs (AMD EPYC).", "r²SCAN+rVV10 single point (18 atoms, 240 k-points, spin-polarised): 2.5 min on 16 vCPUs (AMD EPYC).", "Together these used 1.8 vCPU-hours."]}}